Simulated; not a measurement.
{"formula": "Ca5Se4S", "space_group": "Immm", "property": "surface energy and band edges", "of": {"face": "(0 0 1)", "termination": "half a plane of CaS, with CaSe at 2.03 Å beneath it as cut"}, "method": {"name": "r²SCAN+rVV10 on a slab, with HSE06 for the band edges that are marked so", "program": "dft", "known_error": "In our tests on ten faces, ionisation energies were on average 0.4 eV off in HSE06 and 0.8 in r²SCAN, and up to 1.1 and 1.7 too low (MgO), and seven faces' affinities 0.3 and 0.4 eV off on average, and up to 0.9 and 1.2; the surface energy is untested."}, "notes": ["The cut leaves half of one plane on each side, and a face that ends in a whole plane can have very different values.", "The cut breaks 8.2 Ca–S (2.87 Å) and 8.2 Ca–Se (2.92 Å) bonds per nm², for the two new faces together.", "The slab is bare and stoichiometric. A learned potential (PET-OMat) chose its cut and starting positions, from which r²SCAN+rVV10 relaxed it, with its middle held. A reconstruction may have been missed.", "The remaining notes are on the crystal's structure and ground state.", "The gap in r²SCAN+rVV10 is typically 20 to 30% too narrow, by our tests."], "structure": {"cell": {"a": 4.141, "b": 5.866, "c": 20.731}, "sites": [["Ca", "2a", 0, 0, 0], ["Ca", "4i", 0, 0, 0.2008], ["Ca", "4i", 0, 0, 0.4041], ["Se", "4j", 0.5, 0, 0.0995], ["Se", "4j", 0.5, 0, 0.3017], ["S", "2d", 0.5, 0, 0.5]], "relaxed_in": "r²SCAN+rVV10", "starting_structure": "a calculated one from the Alexandria database", "slab": {"atoms": 60, "thickness_A": 31.1, "surface_cell": {"a": 5.87, "b": 8.28, "gamma": 90.0}}}, "values": {"surface_energy_J_per_m2": 0.91, "ionisation_energy_eV": 4.69, "electron_affinity_eV": 2.23, "ionisation_energy_hse06_eV": 4.95, "electron_affinity_hse06_eV": 1.95, "gap_at_face_eV": 2.46, "tensile_surface_stress_averaged_over_directions_N_per_m": 0.4, "outer_atoms_move_out_from_slab_middle_A": {"Ca": -0.2, "S": -0.09}}, "ground_state": {"method": "r²SCAN+rVV10", "program": "dft", "energy_above_hull_meV_per_atom": 6, "magnetic_order": "none"}, "notes_on_the_results": {"notes": ["Another cut of this face gives 0.84 J/m², as the mean of its two sides.", "Another cut of this face gives 0.86 J/m², as the mean of its two sides."]}, "run_times": {"this_property": ["The learned potential PET-OMat, first guess at the structure, which DFT may not use (10 atoms): 12 s on 4 vCPUs (AMD EPYC).", "The learned potential PET-OMat, screening and relaxations of candidate slabs, 3 runs (at most 128 atoms): from 27 s (1 face) to 3.0 min (14 faces) on 16 vCPUs (AMD EPYC), summing to 3.9 min.", "r²SCAN+rVV10 relaxation in a fixed cell, 10 runs (cell with vacuum): from 24 s (40 atoms, 4 k-points, 4 steps) to 1.9 min (60 atoms, 6 k-points, 5 steps) on 16 vCPUs, summing to 8.6 min.", "r²SCAN+rVV10 single point, 16 runs: from 11 s (40 atoms, 6 k-points, cell with vacuum) to 1.7 min (60 atoms, 8 k-points, cell with vacuum) on 16 vCPUs, summing to 11 min.", "r²SCAN+rVV10 single point, 4 runs: from 13 s (10 atoms, 45 k-points) to 47 s (40 atoms, 3 k-points, cell with vacuum) on 4 vCPUs (Intel Xeon), summing to 2.4 min.", "r²SCAN+rVV10 single point with band energies, 5 runs (60 atoms, cell with vacuum): from 82 s (5 k-points, bands at 15 k-points) to 5.1 min (12 k-points, bands at 22 k-points) on 16 vCPUs (Intel Xeon), summing to 16 min.", "r²SCAN+rVV10 single point with band energies, 2 runs (10 atoms, bands at 1 k-point): 9 s (25 k-points) and 12 s (48 k-points) on 4 vCPUs (Intel Xeon).", "HSE06 single point with band energies (10 atoms, 48 k-points, bands at 1 k-point): 33 s on 16 vCPUs (AMD EPYC).", "HSE06 single point, 5 runs (40 atoms, cell with vacuum): from 30 s (3 k-points) to 2.9 min (6 k-points) on 16 vCPUs, summing to 10 min.", "Together these used 14 vCPU-hours.", "These runs were for 5 cuts of its faces together."]}}